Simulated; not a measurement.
{"formula": "Mg2CdZn2Te5", "space_group": "I-4m2", "property": "point defect", "of": {"defect": "Al on Mg's site"}, "method": {"name": "r²SCAN+rVV10 supercell at one k-point, searched from several starting structures in PBEsol, corrected for its size, and set against HSE06's band edges", "program": "VASP 6.6.1, with our DFT code for the band edges and the permittivity, and pydefect 0.10.1 for the correction", "known_error": "Twenty donors' levels were 0.15 eV from measured ones on average, but the seven deeper than 0.1 eV were 0.4 off and the worst 1.4; formation energies were 0.5 eV off for Schottky and Frenkel pairs, nearly all in halides, and a like calculation of neutral oxygen vacancies was 0.8 eV off."}, "notes": ["Charges from +1 to −1 were calculated, in a supercell of 50 atoms whose images lie 9.9 Å apart. There, at one mean-value k-point, away from Γ, VASP relaxed eight defect structures with PBEsol, and then, with r²SCAN+rVV10, the best at each charge that the defect held. A relaxation stops, often at its first step in the second functional, once it is predicted to gain under 4 meV more in the first or 8 meV in the second, and that gain is counted. One that runs out of steps may have up to 50 meV left. The size correction (after Kumagai and Oba) uses a static permittivity of 8.8 to 9.2 by axis.", "The remaining notes are on the crystal's structure and ground state.", "The gap in r²SCAN+rVV10 is typically 20 to 30% too narrow, by our tests.", "With spin–orbit coupling a gap in r²SCAN+rVV10 is usually too narrow, so it needn't be nearer the real one than the gap without."], "caution": "Some of these results are doubtful; see the notes after them.", "values": {"host_band_gap_eV": 2.33, "stable_charges": [1, -1], "further_charges_may_be_stable": true, "transition_levels": [{"charges": "+1/-1", "above_valence_band_eV": 2.23, "below_conduction_band_eV": 0.09}], "formation_energy_with_fermi_level_at_valence_band_top_eV": {"+1": -1.05, "-1": 3.42}, "formation_energy_with_fermi_level_in_mid_gap_eV": 0.11, "growth_for_these_energies": {"favours_the_defect": "most", "chemical_potentials_from_elements_at_0_K_eV": {"Al": 0.0, "Mg": -1.11}, "in_equilibrium_with": ["the phases into which the crystal would decompose, in its place", "elemental Al", "solid CdTe from the Materials Project", "solid ZnTe from the Materials Project", "solid CdAl₂Te₄ from the Materials Project"]}}, "structure": {"cell": {"a": 4.446, "c": 31.845}, "sites": [["Mg", "4e", 0, 0, 0.1979], ["Cd", "2a", 0, 0, 0], ["Zn", "4e", 0, 0, 0.4005], ["Te", "2c", 0, 0.5, 0.25], ["Te", "4f", 0, 0.5, 0.0538], ["Te", "4f", 0, 0.5, 0.6456]], "relaxed_in": "r²SCAN+rVV10", "starting_structure": "a calculated one, made by putting other elements into a structure from the Materials Project or the Crystallography Open Database and relaxing it with the learned potential PET-OMat"}, "ground_state": {"method": "r²SCAN+rVV10", "program": "our DFT code", "energy_above_hull_meV_per_atom": 15, "magnetic_order": "none"}, "notes_on_the_results": {"notes": ["Aligned by the mean electrostatic potential, HSE06's valence-band top lies 0.26 eV below r²SCAN+rVV10's, and its conduction-band bottom 0.17 eV above r²SCAN+rVV10's, whose gap is 1.90 eV with the supercell's settings. These values leave out spin–orbit coupling, which narrows the ground state's gap by 0.26 eV. Unless it is said below, a deep level stays put while those edges move, so its depth changes by that edge's shift.", "The level (+1/−1) takes more than one electron at once, but there the charge 0 lies 0.06 eV higher by a hydrogen-like estimate, so near that a negative U isn't shown.", "At a charge of +1, it has 4 Te at 2.65 Å, where Mg had 4 Te at 2.78 Å. At a charge of −1, it has 3 Te at 2.77 to 2.82 Å and 3 Mg at 3.07 to 3.10 Å, where Mg had 4 Te at 2.78 Å, and lies 1.9 Å off the site.", "These energies put the crystal 15 meV per atom above its competing phases of other formulas, which is within the functional's error, so it is taken as level with them, which narrows the chemical potentials' range or fixes them.", "With the Fermi level less than 1.05 eV above the valence-band top its energy is below zero, so it would form until it had pushed the Fermi level back.", "The level (+1/−1) lies so near the conduction-band bottom that the charge −1 may not be stable. Only the nearest neighbours are listed, so longer bonds may be left out."]}, "run_times": {"this_property": ["Our DFT code, r²SCAN single point, 2 runs (10 atoms): 8 s (25 k-points) and 16 s (144 k-points) on 4 vCPUs (AMD EPYC).", "Our DFT code, r²SCAN single point with band energies, 5 runs (10 atoms): from 8 s (25 k-points, bands at 6 k-points) to 22 s (25 k-points, bands at 49 k-points) on 4 vCPUs (AMD EPYC), summing to 61 s.", "Our DFT code, HSE06 single point with band energies (10 atoms, 25 k-points, bands at 1 k-point): 42 s on 16 vCPUs (AMD EPYC).", "Our DFT code, r²SCAN DFPT Γ-point phonons, permittivity and Born charges with their ground state (10 atoms, 49 k-points, 200-point k-mesh for the density and further k-points of its own for the field's response): 72 s on 16 vCPUs (AMD EPYC).", "pydefect, finite-size charge corrections, 11 runs: 2 to 4 s each on 4 vCPUs (AMD EPYC), summing to 26 s.", "Its runs, timed or not, include those on the perfect crystal, and any on an element, but not those behind its hull of competing phases."]}}